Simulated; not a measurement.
{"formula": "Tl2ScPaSe4", "space_group": "P2/m", "property": "magnetic ground state among collinear orders", "method": {"name": "r²SCAN+rVV10", "program": "dft", "known_error": "On compounds of Ce, Yb and the actinides in our tests, it told rightly whether a magnet has a net moment or is an antiferromagnet in 29 of 41, and gave moments to 30 of 43 that have no magnetic order. Its competing phases and elements may have used any of our builds. Put on one zero, their energies agreed within 0.13 meV per atom in nine of ten, but about one magnetic run in fifty ended in another state."}, "notes": ["The moments are spins alone, and a site's is that within a sphere whose radius is about 0.4 of its atom's shortest bond.", "The values with spin–orbit coupling rest on a further run, with no atom moved and the spins started along c. All the others leave it out.", "The polarisation is averaged over about 0.1 eV.", "Few compounds of Pa have been made, so a missing competing phase is likelier than usual.", "A partly filled 5f shell has several states in r²SCAN, and a calculation can end in one that is up to 0.1 eV per atom above the lowest, with another gap and another ranking of the magnetic orders.", "The moments on protactinium are the spins alone, without the orbital moment, which opposes the spin and is usually as large or larger. The real moments on protactinium, and their order, may be quite different, or they may vanish.", "r²SCAN+rVV10 can give a metal moments that are too large, or that the real one lacks, and can choose the wrong order."], "caution": "Some of these results are doubtful; see the notes after them.", "structure": {"cell": {"a": 7.018, "b": 3.958, "c": 8.184, "beta": 105.33}, "sites": [["Tl", "1a", 0, 0, 0], ["Tl", "1e", 0.5, 0.5, 0], ["Sc", "1f", 0, 0.5, 0.5], ["Pa", "1g", 0.5, 0, 0.5], ["Se", "2m", 0.2192, 0, 0.6967], ["Se", "2n", 0.2503, 0.5, 0.29]], "relaxed_in": "r²SCAN+rVV10", "starting_structure": "a calculated one from the Alexandria database"}, "values": {"magnetic_order": "ferromagnetic", "kind_of_order_is_decided_in_this_method": false, "net_moment_μB_per_formula_unit": 1.96, "magnetisation_T": 0.1, "site_moments_μB": {"Sc": 0.19, "Pa": 1.15}, "spin_polarisation_at_fermi_level_percent": 86, "with_spin_orbit": {"sizes_of_spin_moments_μB": {"Sc": 0.18, "Pa": 1.02}, "net_spin_moment_μB_per_formula_unit": 1.84}, "without_it_on_the_same_k_points": {"sizes_of_spin_moments_μB": {"Sc": 0.19, "Pa": 1.15}, "net_spin_moment_μB_per_formula_unit": 1.95}, "list_of_orders": [{"order": "parallel spins", "energy_meV_per_magnetic_atom": 0}, {"order": "spins opposed in none of the Pa–Pa pairs at 3.96 Å, none at 7.02 Å and half at 8.18 Å", "energy_meV_per_magnetic_atom": 1.0}, {"order": "spins opposed in none of the Pa–Pa pairs at 3.96 Å, none at 7.02 Å and all at 8.18 Å", "energy_meV_per_magnetic_atom": 3.5}, {"order": "spins opposed in none of the Pa–Pa pairs at 3.96 Å, all at 7.02 Å and all at 8.18 Å", "energy_meV_per_magnetic_atom": 44}, {"order": "spins opposed in all of the Pa–Pa pairs at 3.96 Å, all at 7.02 Å and none at 8.18 Å", "energy_meV_per_magnetic_atom": 168}]}, "ground_state": {"method": "r²SCAN+rVV10", "program": "dft", "energy_above_hull_meV_per_atom": 68}, "notes_on_the_results": {"notes": ["By their coarse meshes of k-points, the list's energies can be several meV off.", "The magnetic order is undecided, since the lowest states are too close to rank with confidence. One of them has opposed spins and no net moment, and the values are for another.", "This is the lowest state found from ten collinear starts. The list's distances and energies, per Pa, are from rougher runs with fewer k-points, on the structure relaxed from parallel spins. With the two compared states relaxed and with the full k-points, the best other state of short period (spins opposed in none of the pairs at 3.96 Å, none at 7.02 Å and all at 8.18 Å) lies 2.8 meV per Pa higher. An order that turns over less often, as with two layers up and two down, or unevenly, as with one spin in four, lies closer to parallel spins, at +1.0 meV per Pa with the full k-points, but isn't counted as the best other state. The list leaves out further states, from +44 up.", "It isn't a half-metal: the minority spin has a gap of 1.42 eV, but the Fermi level lies 0.10 eV above it. r²SCAN puts the filled 5f levels of protactinium too high and the empty ones too low, which can close a gap, and then makes its magnetic order and spin polarisation unreliable.", "Spin–orbit coupling takes the ground state's density of states at the Fermi level from 0.42 to 0.53 per eV per atom."]}}